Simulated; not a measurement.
{"property": "capture of carriers at a defect's level", "host": "rhombohedral LaAlO₃", "formula": "LaAlO3", "space_group": "R-3c", "defect": "Mg on a site of Al", "symbol": "Mg_Al", "level": "(0/-1)", "series": ["Capture at the levels of Mg_Al in rhombohedral LaAlO₃", "Capture at the (0/-1) level of Mg_Al in rhombohedral LaAlO₃, alone and with a neighbouring defect", "Capture at the (0/-1) level of defects on a site of Al in rhombohedral LaAlO₃", "Capture at the (0/-1) level of Mg on a cation's site, in several hosts"], "method": "Every value is calculated by DFT, and not measured, in our plane-wave PAW DFT code. Each is under its method's name: the screened hybrid HSE06; DD-r²SCAN, which is r²SCAN with a share of 1/ε∞ = 0.226 of unscreened exact exchange; the middle-range hybrid HISS; or plain r²SCAN, whose gap is too narrow. The cell has 160 sites, on r²SCAN's lattice, with one mean-value k-point and smooth cutoffs centred on 510 eV (HSE06 and HISS) and 540 eV (DD-r²SCAN and r²SCAN). Each charge's start came from a search of many sites, shapes and spins in r²SCAN and HSE06, on an earlier build. HSE06 relaxed those starts. To find two states that a downhill path joins, one charge's structure is then given the other charge and relaxed. Each method relaxed both states at those spins, and followed each along the line through the minima, with closed shells kept unpolarised. Lower electronic states were searched for at both minima's structures, and not at the other points. The points take a looser SCF tolerance than the default, which moved a test's energy by under 0.2 meV. Where the carrier leaves its orbital on the defect, the difference of the two curves is extended as a straight line. Levels have Kumagai and Oba's correction (Phys. Rev. B 89, 195205), and count from that method's own band edges. The ions beyond the cell are added, as a second vibration that a point charge displaces, to the relaxation energies, Huang–Rhys factors, light, barriers and cross-sections. Cross-sections follow Alkauskas, Yan and Van de Walle (Phys. Rev. B 90, 075202), on each method's anharmonic curves. All take HSE06's electron–phonon coupling with the bands within 26 meV of the edge, uncorrected for the cell's charge, and a point charge's Sommerfeld factor at HSE06's harmonic mean mass. That analysis is by our own code. There is no spin–orbit coupling, dispersion term, vibrational entropy or narrowing of the gap by vibrations.", "lab_check": {"result": "This kind missed most of the marks that were set before it was compared with measurements. Only its levels passed. The figures are HSE06's, mostly for Si, Ge and GaN, and no gate oxide or silicon nitride was checked.", "levels": "Passed in HSE06 and DD-r²SCAN, and missed in the other two. 55 of 57 were found, and missed by 0.13 eV on average (10% of the gap), and by up to 0.67. DD-r²SCAN's missed by 0.13, HISS's by 0.18 and r²SCAN's by 0.28. Differences within a host missed by 0.14 eV, which is 90% of their mean size, though those over 0.2 eV had the right sign in 93% of pairs. The only three in oxides (Ga₂O₃ and ZnO) were all about 0.4 eV too shallow (34 to 71% of their depth). HSE06's gaps of GaN and AlN are 8% too narrow, and the other hybrids' 5 to 16% too wide. Oxides' gaps may be further off.", "relaxation_energies": "Missed. 20 were too large by 0.17 eV on average (53% of the measured mean), as an offset and not a factor, and the other hybrids' were larger still. In GaN about 0.07 eV of that comes from how the measured ones are defined. Changes within a host were good to 28%, and those over 0.1 eV had the right sign in 96% of pairs. Ten phonon energies were 37% too low, largely as they leave out the ions beyond the cell.", "light": "Missed. All 16 energies were too low, by 0.45 eV on average (17%; DD-r²SCAN's missed by 12% and HISS's by 11%) and by up to 1.3 in ZnO, though changes over 0.2 eV within a host all had the right sign. Ten widths in GaN were within 11% on average, but their order was unreliable.", "cross_sections": "Missed badly. 30 of 44 got a value. The 16 that release under three times their relaxation energy were off by a median factor of 10, and by up to 10⁵. The other 14 were off by a median factor of about 6,000, and by up to 10¹⁰ or more, nearly all too low, as were all 7 at attractive centres.", "barriers": "Missed. The cross-sections' own had a value for only 11, which missed by 0.02 eV on average, or as much as their size. Of the 16 classical barriers on the curves, 8 were under 0.1 eV, and the rest were 0.12 to 2.3 eV. So a high barrier or a small cross-section here doesn't show that the real capture is slow."}, "known_error": "A random sample, of 69 levels of 25 defects, was repeated in HSE06 in a cell about twice as large, at one k-point. In gaps over 2 eV the levels moved by 0.3% of the gap on average, the relaxation energies by 1.5% of their mean and the barriers by 5% of theirs. In narrower gaps those were 1.3%, 7% and 27%, the last mostly in a few cases. Cross-sections typically moved under twofold, but at worst by over 10⁵ (in Ge). By the later, fuller set of those repeats, about one in nine distances between the minima, and one in seven Huang–Rhys factors, moved by 10% or more. Searching 26 crossings in all coordinates changed their barriers by about 20% of their mean, and lowered 5 by over 0.1 eV. In a small cell, VASP's HSE06 repeated 172 sums of the two relaxation energies to 0.3% of their mean in the wider gaps, and to 0.5% in the narrower. In one more it ended in another electronic state, and was 55% higher. A barrier that rests on an extended curve is rough. Searching 61 defects again, with three times the random moves, found a lower state at 7 of their 183 stable charges (4%).", "definitions": "Q is the mass-weighted distance along the straight line from the higher charge's minimum (x = 0) to the lower's (x = 1). A charge's relaxation energy is its energy at the other's structure above its own minimum. Its phonon energy is from the cell's curvature along Q about that minimum, and its Huang–Rhys factor counts the phonons in its relaxation. A barrier on the curves is the least classical energy at which the two states meet, with the carrier at its band's edge. Tunnelling or a crossing off the line can make a real activation energy far lower, and a repulsive centre's field adds to it. Marcus's is (released − λ)²/4λ, for the mean relaxation energy λ, where the two are within twofold. A capture is inverted if it releases more than the final charge's relaxation energy. Light's energies are vertical ones, between the level and that band's edge. They're given where they lie in the gap and both charges keep the carrier on the defect, and don't show that it glows. A width is at half height, for a Gaussian. It takes one vibration along the line for all those in the cell, and so is narrower than they would give wherever soft and stiff ones both take part. A cross-section is for direct capture by many phonons alone, into one final structure, and is the coefficient over √(3kT/m), with the density-of-states mass. It leaves out capture through excited or hydrogen-like states, other vibrations, Auger capture and light, so a real one can be far larger. The carrier is taken to be in its band, though many oxides trap holes by themselves. A host's atom between the sites, with an empty site beside it, has sometimes just swung aside by about 1 Å, with its bonds whole. A small v is a vacancy.", "band_gap_eV": {"HSE06": 5.47, "DD-r²SCAN": 6.24, "HISS": 6.16, "r²SCAN": 4.39}, "level_above_valence_band_eV": {"HSE06": 0.3, "DD-r²SCAN": 0.7, "HISS": 0.63}, "distance_between_the_minima_u½Å": {"HSE06": 2.58, "DD-r²SCAN": 2.66, "HISS": 2.82}, "longest_move_of_an_atom_Å": {"HSE06": 0.17, "DD-r²SCAN": 0.18, "HISS": 0.2}, "part_of_each_relaxation_energy_from_ions_beyond_the_cell_eV": 0.33, "states": [{"charge": 0, "net_spin_μB": 1, "structure_in_HSE06": "One Mg lies on a 6-fold site of Al, with 6 O at 1.98 to 2.10 Å.", "relaxation_is_a_rough_one_from_an_extended_curve_in": "HSE06, DD-r²SCAN and HISS", "relaxation_energy_eV": {"HSE06": 0.82, "DD-r²SCAN": 1.0, "HISS": 1.02}, "phonon_energy_meV": {"HSE06": 26, "DD-r²SCAN": 29, "HISS": 30}, "Huang_Rhys_factor": {"HSE06": 23.0, "DD-r²SCAN": 28.0, "HISS": 27.0}}, {"charge": -1, "net_spin_μB": 0, "structure_in_HSE06": "One Mg lies on a 6-fold site of Al, with 6 O at 2.00 Å.", "relaxation_energy_eV": {"HSE06": 1.26, "DD-r²SCAN": 1.39, "HISS": 1.57}, "phonon_energy_meV": {"HSE06": 34, "DD-r²SCAN": 35, "HISS": 36}, "Huang_Rhys_factor": {"HSE06": 31.0, "DD-r²SCAN": 34.0, "HISS": 39.0}}], "electron_capture": {"reaction": "Mg_Al(0) + e⁻ → Mg_Al(-1)", "centre": "neutral", "energy_released_eV": {"HSE06": 5.17, "DD-r²SCAN": 5.54, "HISS": 5.53}, "Marcus's_barrier_eV": {"HSE06": "over 2.5", "DD-r²SCAN": "over 2.5", "HISS": "over 2.5"}, "emitted_light_eV": {"HSE06": 3.91, "DD-r²SCAN": 4.15, "HISS": 3.96}, "its_width_at_0_K_eV": {"HSE06": 0.61, "DD-r²SCAN": 0.64, "HISS": 0.67}, "doubts_on_the_cross_section": "In HSE06 the capture releases over three times its relaxation energy, where one vibration gives far too little, and other routes usually take over.", "direct_multiphonon_cross_section_at_300_K_cm²": {"HSE06": "under 1e-24", "DD-r²SCAN": "under 1e-24", "HISS": "under 1e-24"}, "in_HSE06": {"coupling_eV_per_u½Å": 0.01, "coupling_taken_at": "Mg_Al(0)", "Sommerfeld_factor_at_300_K": 1.0}}, "hole_capture": {"reaction": "Mg_Al(-1) + h⁺ → Mg_Al(0)", "centre": "attractive", "energy_released_eV": {"HSE06": 0.3, "DD-r²SCAN": 0.7, "HISS": 0.63}, "barrier_rests_on_an_extended_curve_in": "HSE06, DD-r²SCAN and HISS", "barrier_on_the_curves_eV": {"HSE06": 0.09, "DD-r²SCAN": 0.02, "HISS": 0.05}, "Marcus's_barrier_eV": {"HSE06": 0.13, "DD-r²SCAN": 0.05, "HISS": 0.09}, "absorbed_light_that_frees_the_carrier_eV": {"HSE06": 1.56, "DD-r²SCAN": 2.1, "HISS": 2.2}, "doubts_on_the_cross_section": "An attractive centre often captures much faster through its hydrogen-like states.", "direct_multiphonon_cross_section_at_300_K_cm²": {"HSE06": 5.8e-16, "DD-r²SCAN": 6.5e-15, "HISS": 3.4e-15}, "its_range_among_the_hybrids_in_decades": 1.0, "in_HSE06": {"coupling_eV_per_u½Å": 0.0089, "coupling_taken_at": "Mg_Al(0)", "Sommerfeld_factor_at_300_K": 7.6, "coefficient_at_300_K_cm³_per_s": 4.2e-09, "cross_section_cm²": {"150 K": 4.4e-16, "450 K": 7.1e-16}, "its_activation_energy_near_300_K_eV": 0.02}}, "agreement_between_methods": {"the_level_lies": {"in the gap's lower half": "HSE06, DD-r²SCAN and HISS"}, "the_lower_barrier_on_the_curves_is": {"the hole's": "HSE06, DD-r²SCAN and HISS"}, "the_electron's_capture_is": {"inverted": "HSE06, DD-r²SCAN and HISS"}, "the_hole's_capture_is": {"not inverted": "HSE06, DD-r²SCAN and HISS"}, "range_of_λ_among_the_hybrids_as_percent_of_its_mean": 22}, "atoms_in_HSE06": {"orbital_that_takes_the_carrier": "By Löwdin's projections at x = 0.5 and one k-point, which can make like atoms differ, it has 28% on O6 (mostly p), 27% on O7 (mostly p) and 7% on O9 (mostly p), and 17% on the half of the atoms that is furthest from the defect.", "bonds_and_near_distances_that_change_most_Å_from_0_to_-1": ["O6–O7 2.35 → 2.64", "O6–La8 2.853 → 2.657", "La7–O6 3.044 → 2.894", "La10–O7 2.800 → 2.659", "O7–La11 2.606 → 2.471", "La6–O8 2.773 → 2.897", "La9–O9 2.789 → 2.682"], "columns": "atom | place at x = 0, in Å from the defect's middle | move to x = 1, in Å | moments at x = 0 and 1, in μB | Bader charges likewise", "nearest_atoms": ["Mg1 | 0.00 0.00 0.00 | -0.01 0.03 0.01 | 0.01 0.00 | 1.74 1.74", "O1 | 0.22 -1.60 -1.15 | -0.01 0.01 0.01 | 0.00 0.00 | -1.56 -1.56", "O2 | 1.50 -0.59 1.15 | 0.01 -0.01 -0.01 | 0.00 0.00 | -1.56 -1.56", "O3 | -1.33 -0.99 1.11 | 0.02 0.00 0.04 | 0.01 0.00 | -1.56 -1.56", "O4 | 1.26 1.05 -1.15 | 0.02 -0.01 0.01 | 0.01 0.00 | -1.56 -1.56", "O5 | -0.30 1.65 1.09 | 0.06 0.00 0.07 | 0.03 0.00 | -1.55 -1.56", "La1 | 2.66 -1.52 -1.07 | -0.01 0.00 0.00 | 0.00 0.00 | 2.19 2.19", "La2 | -0.02 0.02 3.25 | 0.00 0.01 0.00 | 0.00 0.00 | 2.19 2.19", "La3 | -0.01 -3.06 1.09 | -0.01 0.01 0.00 | 0.00 0.00 | 2.19 2.19", "La4 | 0.02 0.02 -3.27 | -0.04 0.00 0.04 | 0.00 0.00 | 2.20 2.19", "La5 | 2.66 1.56 1.09 | -0.01 0.00 0.00 | 0.00 0.00 | 2.19 2.19", "La6 | -2.72 -1.61 -1.03 | 0.04 0.10 -0.04 | 0.00 0.00 | 2.19 2.19", "La7 | 0.02 3.15 -1.08 | -0.03 -0.04 0.01 | 0.00 0.00 | 2.19 2.19", "O7 | -2.82 0.01 -3.18 | -0.09 0.02 -0.12 | 0.40 0.00 | -1.29 -1.59", "O8 | -4.13 -3.99 -1.07 | -0.01 -0.02 -0.01 | 0.00 0.00 | -1.59 -1.60", "La9 | -2.69 -1.53 -7.65 | -0.01 0.00 0.01 | 0.00 0.00 | 2.19 2.19", "La10 | -2.68 1.60 -5.48 | -0.01 -0.03 0.03 | 0.00 0.00 | 2.19 2.19", "La11 | -5.43 0.02 -3.24 | 0.04 0.00 -0.03 | 0.01 0.00 | 2.19 2.19"]}, "curves_in_HSE06": {"columns": "x | Q in u½Å | the cell's energy in eV above its own minimum, of Mg_Al(0) | of Mg_Al(-1). Brackets mark a point that the curve leaves out, as one charge's electrons are changing their state there or before it, and a dash one that wasn't obtained.", "points": ["-1.85 | -4.78 | 2.635 | 8.018", "-1.41 | -3.65 | 1.426 | 5.638", "-0.97 | -2.50 | 0.623 | 3.683", "-0.56 | -1.44 | 0.190 | 2.270", "0.00 | 0.00 | 0.000 | 0.930", "0.25 | 0.65 | 0.030 | 0.523", "0.50 | 1.29 | 0.102 | 0.233", "0.75 | 1.94 | (0.170) | 0.059", "1.00 | 2.58 | (0.180) | 0.000", "1.39 | 3.59 | (0.315) | 0.142", "1.80 | 4.64 | (0.756) | 0.604", "2.21 | 5.70 | (1.532) | 1.407", "2.63 | 6.80 | (2.705) | 2.609"]}, "host_crystal": {"primitive_cell_Å": ["-2.6844 1.5498 4.3704", "-2.6844 -1.5498 -4.3704", "0.0000 -3.0997 4.3704"], "supercell_matrix": [[-1, 1, -1], [-1, 1, 3], [3, 1, -1]], "nearest_image_Å": 13.1, "means_over_directions_in_r²SCAN": {"optical_permittivity": 4.42, "static_permittivity": 27.1, "mean_longitudinal_optical_phonon_meV": 78}, "masses_of_one_band_and_valley_in_HSE06": {"electron": {"density_of_states": 0.57, "harmonic_mean": 0.56}, "hole": {"density_of_states": 2.6, "harmonic_mean": 1.6}}}, "notes_on_the_results": {"notes_with_values_in_HSE06_unless_they_name_another_method": ["In r²SCAN a carrier spread over the cell on relaxing, so there are no values."]}, "run_times": ["HSE06 relaxation and search for lower electronic states in our DFT code, 3 runs (160 atoms): 23 to 28 s each on one H100.", "HSE06 in our DFT code: both charges' relaxations, the points of both curves, and the searches for lower electronic states (160 atoms): 192 s on one H100.", "HSE06 relaxation of the perfect supercell, and band edges in the primitive cell, in our DFT code (160 atoms): 13 s on one H100.", "HSE06 electron–phonon couplings with the band edges in our DFT code (160 atoms): 109 s on one H100.", "DD-r²SCAN in our DFT code: both charges' relaxations, the points of both curves, and the searches for lower electronic states (160 atoms): 229 s on one H100.", "DD-r²SCAN relaxation of the perfect supercell, and band edges in the primitive cell, in our DFT code (160 atoms): 14 s on one H100.", "HISS in our DFT code: both charges' relaxations, the points of both curves, and the searches for lower electronic states (160 atoms): 241 s on one H100.", "HISS relaxation of the perfect supercell, and band edges in the primitive cell, in our DFT code (160 atoms): 25 s on one H100.", "r²SCAN in our DFT code: both charges' relaxations, the points of both curves, and the searches for lower electronic states (160 atoms): 881 s on 32 vCPUs (AMD EPYC 9755).", "r²SCAN relaxation of the perfect supercell, and band edges in the primitive cell, in our DFT code (160 atoms): 40 s on 32 vCPUs (Intel Xeon)."]}